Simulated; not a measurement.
{"formula": "CeMn4Al8", "space_group": "I4/mmm", "property": "orbital make-up of the electronic states", "method": {"name": "r²SCAN, with Löwdin's projections of the states", "program": "our DFT code", "known_error": "In our tests on 61 crystals, our DFT code and VASP agreed within 0.05 eV on a centre and 1 point on a share nine times in ten, but another choice of orbitals often changes a share by 10 to 60% of itself, and typically moves a centre by 0.1 eV, or by 0.3 for an early metal's d and 0.7 for a metal's p."}, "notes": ["Our DFT code projects the states on free atoms' orbitals, made orthogonal by Löwdin's method, and our own script averages over energy, so counts and shares are approximate.", "A shell's centre is the mean energy of the middle 80% of its filled states, over all its element's atoms, and its marks are the means around their 10% and 90% points. Its count includes its share of the bonds, so a formally empty shell has one too.", "Energies are from the Fermi level, and states are counted down to −12 eV, or −17 for Ce 5d and Al 3p. A shell may have gaps between its marks, so its centre is a mean and needn't be a level. Weight in a distant band can pull a mark far out, and the centre too.", "Densities of states are of both spins, and are converged to about 5%, except beside narrow peaks and in dips. Those at the Fermi level are averaged over about 0.1 eV, so beside a steep edge they take in its tail.", "The rest of the states lies in shells that aren't named, such as most elements' outer s, or in no orbital, as between the atoms. Most metals' empty p shells aren't projected on, so their neighbours' counts and shares take in part of that weight.", "The d shell of Ce is wide enough to take in part of the neighbours' states, so its weight in the filled states and at the Fermi level can be too high.", "These states are calculated without spin–orbit coupling, which would split Ce 4f.", "The remaining notes are on the crystal's structure and ground state.", "r²SCAN leaves the 4f electron of trivalent Ce at the Fermi level, which can make an insulator a metal. A partly filled 4f shell has several states in r²SCAN, and a calculation can end in one that is up to 0.1 eV per atom above the lowest.", "r²SCAN can give a metal moments that are too large, or that the real one lacks, and can choose the wrong order."], "values": {"filled_shells": {"Ce 5d": {"electrons_per_atom": 2.8, "centre_eV": -2.59, "lower_mark_eV": -6.1, "upper_mark_eV": -0.6}, "Ce 4f": {"electrons_per_atom": 1.1, "centre_eV": -0.45, "lower_mark_eV": -2.1, "upper_mark_eV": -0.1}, "Mn 3d": {"electrons_per_atom": 5.8, "centre_eV": -2.5, "lower_mark_eV": -4.1, "upper_mark_eV": -0.7}, "Al 3p": {"electrons_per_atom": 2.2, "centre_eV": -3.57, "lower_mark_eV": -7.6, "upper_mark_eV": -0.9}}, "states_at_the_fermi_level_per_eV_per_atom": 0.47, "mean_states_per_eV_per_atom_in_ranges_from_the_fermi_level": {"−1.5 to 0 eV": 0.62, "−0.3 to 0 eV": 0.52, "0 to 0.3 eV": 0.64, "0 to 1.5 eV": 1.15}, "shares_at_the_fermi_level_percent": {"Ce 4f": 36, "Mn 3d": 32, "Al 3p": 17, "Ce 5d": 5, "the rest": 10}, "states_at_the_fermi_level_per_eV_per_atom_of_its_element": {"Ce 5d": 0.28, "Ce 4f": 2.24, "Mn 3d": 0.5, "Al 3p": 0.13}}, "structure": {"cell": {"a": 8.974, "c": 5.103}, "sites": [["Ce", "2a", 0, 0, 0], ["Mn", "8f", 0.25, 0.25, 0.25], ["Al", "8i", 0.3446, 0, 0], ["Al", "8j", 0.2768, 0.5, 0]], "relaxed_in": "r²SCAN", "starting_structure": "a calculated one from the Materials Project"}, "ground_state": {"method": "r²SCAN", "program": "our DFT code", "energy_above_hull_meV_per_atom": 1, "magnetic_order": "antiferromagnetic"}, "notes_on_the_results": {"notes": ["Within 1.5 eV of the Fermi level the density of states, per eV and atom and averaged over about 0.1 eV, is highest (2.16) at +1.00 eV. It stays above half of that from +0.43 to +1.33 eV. Within 1.5 eV of the Fermi level it is lowest (0.46) at −1.15 eV."]}, "run_times": {"this_property": ["Our DFT code, r²SCAN single point with density of states (26 atoms, 112 k-points, 832-point k-mesh for the density of states, spin-polarised): 95 s on 16 vCPUs (AMD EPYC)."]}}